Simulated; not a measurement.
{"formula": "Ga(SO4)F", "space_group": "C2/c", "property": "Seebeck coefficient against doping and temperature", "of": {"carriers": "holes"}, "method": {"name": "Boltzmann equation at a constant relaxation time, on r²SCAN's bands with spin–orbit coupling", "program": "The DFT code and BoltzTraP2 26.3.1", "known_error": "In our only tests with gaps over 1 eV in r²SCAN, on three oxides and TiCoSb, whose gaps reach 2.2 eV, it fell short of all 14 measured coefficients, typically by a third."}, "notes": ["BoltzTraP2 interpolated the bands from 154 k-points that symmetry leaves distinct, and misses further points near the edges by about 1 meV.", "Each mass is that of one parabolic band with as many holes and the same conductivity or Seebeck coefficient.", "The values without an axis are for grains of all orientations side by side. In so low a symmetry the axes are the conductivity's principal ones, which are found anew at each doping and temperature.", "While one sign of carrier conducts, the coefficient depends on how the relaxation time changes with energy, and not on its length. The second set of values has scattering in proportion to the density of states, which in doped crystals missed measurements by more, nearly always falling short, and sometimes had the wrong sign.", "Doping only moves the Fermi level in the static crystal's bands, which is crude at 10²¹ per cm³. Phonon drag and polarons are left out, and whether the crystal can be so doped or so heated isn't calculated.", "The remaining notes are on the crystal's structure and ground state.", "The gap in r²SCAN is typically 20 to 30% too narrow, by our tests."], "caution": "Some of these results are doubtful; see the notes after them.", "values": {"net_doping_per_cm3": [1e+18, 1e+19, 1e+20, 1e+21], "seebeck_coefficient_microvolt_per_K": {"300 K": [625, 428, 237, 96], "600 K": [742, 543, 348, 171], "900 K": [807, 609, 411, 222]}, "seebeck_coefficient_with_scattering_by_density_of_states_microvolt_per_K": {"300 K": [559, 362, 173, 11], "600 K": [657, 459, 262, 79], "900 K": [722, 524, 326, 135]}, "seebeck_coefficient_by_axis_microvolt_per_K": {"best conducting": {"300 K": [622, 424, 233, 87], "600 K": [732, 534, 338, 160], "900 K": [797, 598, 401, 212]}, "second": {"300 K": [633, 435, 246, 110], "600 K": [755, 557, 361, 183], "900 K": [816, 617, 420, 229]}, "third": {"300 K": [628, 431, 242, 108], "600 K": [755, 557, 362, 186], "900 K": [826, 628, 431, 242]}}, "conductivity_over_relaxation_time_1e18_per_ohm_m_s": {"300 K": [0.011, 0.11, 1.1, 8.4], "600 K": [0.0074, 0.074, 0.72, 6.0], "900 K": [0.0049, 0.049, 0.48, 4.3]}, "conductivity_over_relaxation_time_by_axis_1e18_per_ohm_m_s": {"best conducting": {"300 K": [0.021, 0.21, 2.0, 15], "600 K": [0.013, 0.13, 1.3, 10], "900 K": [0.0082, 0.082, 0.8, 7.0]}, "second": {"300 K": [0.0078, 0.078, 0.76, 6.4], "600 K": [0.0056, 0.056, 0.55, 4.8], "900 K": [0.0039, 0.039, 0.39, 3.5]}, "third": {"300 K": [0.0052, 0.052, 0.51, 4.1], "600 K": [0.0037, 0.037, 0.36, 3.1], "900 K": [0.0026, 0.026, 0.26, 2.4]}}, "fermi_level_below_the_valence_band_top_eV": {"300 K": [-0.12, -0.06, 0.0, 0.1], "600 K": [-0.32, -0.2, -0.08, 0.06], "900 K": [-0.55, -0.38, -0.2, -0.01]}, "conductivity_mass_in_electron_masses": {"300 K": [2.5, 2.5, 2.6, 3.3], "600 K": [3.8, 3.8, 3.9, 4.7], "900 K": [5.8, 5.8, 5.8, 6.5]}, "seebeck_mass_in_electron_masses": {"300 K": [2.8, 2.8, 2.8, 3.4], "600 K": [3.4, 3.4, 3.5, 3.7], "900 K": [3.8, 3.8, 3.8, 3.9]}, "highest_power_factor_over_relaxation_time_1e10_W_per_m_K2_s": {"300 K": 8.0, "600 K": 17, "900 K": 21}, "doping_at_that_power_factor_per_cm3": {"300 K": 6e+20, "600 K": 1e+21, "900 K": 1e+21}, "seebeck_coefficient_at_that_power_factor_microvolt_per_K": {"300 K": 120, "600 K": 171, "900 K": 222}, "gap_of_these_bands_eV": 4.97}, "structure": {"cell": {"a": 7.17, "b": 7.021, "c": 7.179, "beta": 119.77}, "sites": [["Ga", "4c", 0.25, 0.25, 0], ["S", "4e", 0, 0.1336, 0.25], ["O", "8f", 0.0986, 0.261, 0.1606], ["O", "8f", 0.1662, 0.0156, 0.4229], ["F", "4e", 0, 0.6639, 0.25]], "relaxed_in": "r²SCAN", "starting_structure": "a calculated one, made by putting other elements into a structure from the Materials Project or the Crystallography Open Database and relaxing it with the learned potential PET-OMat"}, "ground_state": {"method": "r²SCAN", "program": "dft", "energy_above_hull_meV_per_atom": 0, "magnetic_order": "none"}, "notes_on_the_results": {"notes": ["The bands have a gap of 4.97 eV, against a gap of 4.97 eV without spin–orbit coupling.", "Within 0.3 eV of their top, the valence bands have maxima at Γ (one valley), at the zone-boundary point k = (0.5, 0.5, −0.5) (2 valleys, 0.13 eV lower), at the zone-boundary point k = (0, 0, 0.5) (one valley, 0.20 eV lower), at a point near k = (0.19, 0.19, −0.27) (4 valleys, 0.25 eV lower) and further off at other points. Here k is in the reciprocal axes of the conventional cell. Valleys with a barrier of under 15 meV between them count as one.", "The highest power factor is sought among the dopings of 10¹⁷ to 10²¹ per cm³ that give the coefficient the carriers' own sign, and leave the Fermi level within 0.5 eV of the gap. At 600 and 900 K it is still rising at one of those limits."]}, "run_times": {"this_property": ["r²SCAN+SOC single point with band energies, 3 runs (14 atoms, 72 k-points): from 16 s (bands at 42 k-points) to 21 s (bands at 66 k-points) on 16 vCPUs (Intel Xeon), summing to 54 s.", "BoltzTraP2, band interpolation and Boltzmann transport (14 atoms, 7 bands, 154 irreducible k-points): 6 s on 4 vCPUs (Intel Xeon).", "BoltzTraP2, band interpolation and search for valleys (14 atoms, 7 bands, 154 irreducible k-points): 3 s on 4 vCPUs (Intel Xeon).", "Together these used 15 vCPU-minutes."]}}